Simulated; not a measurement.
{"formula": "La2Ni2Zn", "space_group": "Immm", "property": "surface energy and work function", "of": {"face": "(1 0 1)", "termination": "half a plane of Zn, with La at 0.77 Å beneath it as cut"}, "method": {"name": "r²SCAN on a slab", "program": "dft", "known_error": "In our r²SCAN tests, work functions were 0.2 eV too low on average and up to 0.7 (37 faces of 16 crystals), and five elements' mean surface energies within 21% of measurement; compounds' are untested."}, "notes": ["The slab has no spin, so any moment that Ni would take up at the face is left out.", "The surface stress is rough: in our test on one face of a metal, it went from 0.8 to 1.9 N/m with the mesh and the thickness.", "The cut leaves half of one plane on each side, and a face that ends in a whole plane can have very different values.", "The slab is bare and stoichiometric. A learned potential (PET-OMat) chose its cut and starting positions, from which r²SCAN relaxed it. A reconstruction may have been missed, and no other thickness was tried."], "values": {"surface_energy_J_per_m2": 1.07, "work_function_eV": 2.61, "tensile_surface_stress_averaged_over_directions_N_per_m": 1.4, "outer_atoms_move_out_from_slab_middle_A": {"Zn": -0.39}}, "structure": {"cell": {"a": 4.41, "b": 5.48, "c": 8.415}, "sites": [["La", "4i", 0, 0, 0.3033], ["Ni", "4g", 0, 0.2473, 0], ["Zn", "2b", 0, 0.5, 0.5]], "relaxed_in": "r²SCAN", "starting_structure": "a calculated one from the Materials Project", "slab": {"atoms": 40, "thickness_A": 15.6, "surface_cell": {"a": 5.48, "b": 9.5, "gamma": 90.0}}}, "ground_state": {"method": "r²SCAN", "program": "dft", "energy_above_hull_meV_per_atom": 3, "magnetic_order": "none"}, "notes_on_the_results": {"notes": ["The cut breaks 15.4 La–Ni (3.09 Å), 15.4 La–Zn (3.20 to 3.37 Å), 11.5 La–La (3.31 to 3.63 Å) and 7.7 Ni–Zn (2.59 Å) bonds per nm², for the two new faces together.", "Another cut of this face gives 1.08 J/m², as the mean of its two sides."]}, "run_times": {"this_property": ["The learned potential PET-OMat, first guess at the structure, which DFT may not use (5 atoms): 9 s on 4 vCPUs (Intel Xeon).", "The learned potential PET-OMat, screening and relaxations of candidate slabs, 3 runs (at most 112 atoms): from 29 s (1 face) to 2.8 min (13 faces) on 16 vCPUs (Intel Xeon), summing to 3.8 min.", "r²SCAN relaxation in a fixed cell, 4 runs (cell with vacuum): from 27 s (15 atoms, 81 k-points, 5 steps) to 79 s (40 atoms, 28 k-points, 6 steps) on 16 vCPUs (AMD EPYC), summing to 3.5 min.", "r²SCAN single point, 6 runs: from 27 s (15 atoms, 169 k-points, cell with vacuum) to 83 s (40 atoms, 60 k-points, cell with vacuum) on 16 vCPUs (AMD EPYC), summing to 4.7 min.", "r²SCAN single point, 2 runs (5 atoms): 21 s (1,700 k-points) and 45 s (2,080 k-points) on 4 vCPUs (AMD EPYC).", "Together these used 3.3 vCPU-hours.", "These runs were for 4 cuts of its faces together."]}}